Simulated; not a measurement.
{"formula": "NaCeTe2", "space_group": "R-3m", "property": "refractive index and optical absorption", "method": {"name": "r²SCAN+rVV10 by independent particles, moved to HSE06's gap, without excitons, local fields, phonons or spin–orbit coupling", "program": "dft", "known_error": "We have no test on magnets, and in our tests on 54 other crystals with direct gaps over 1.2 eV, it missed the refractive index measured below the gap by 3% on average."}, "notes": ["Spin–orbit coupling, which is left out, splits a partly filled f shell, and may change the gap and this spectrum markedly.", "The onsets share the error of HSE06's gap. We have no test on such magnets, and in our tests on 44 magnetic insulators of 3d metals HSE06 missed the measured gap by 0.7 eV on average.", "The remaining notes are on the crystal's structure and ground state.", "r²SCAN leaves the 4f electron of trivalent Ce at the Fermi level, which can make an insulator a metal. A partly filled 4f shell has several states in r²SCAN, and a calculation can end in one that is up to 0.1 eV per atom above the lowest.", "r²SCAN+rVV10 can choose the wrong magnetic order, or give one to a crystal that really has none."], "caution": "Some of these results are doubtful; see the notes after them.", "structure": {"cell": {"a": 4.578, "c": 22.165}, "sites": [["Na", "3a", 0, 0, 0], ["Ce", "3b", 0, 0, 0.5], ["Te", "6c", 0, 0, 0.2478]], "relaxed_in": "r²SCAN+rVV10", "starting_structure": "a calculated one from the Open Quantum Materials Database"}, "values": {"refractive_index_at_long_wavelengths": 2.41, "electronic_permittivity": 5.82, "refractive_index_at_589_nm": 2.59, "refractive_index_at_589_nm_by_polarisation": {"across c": 2.64, "along c": 2.47}, "birefringence_at_long_wavelengths": 0.126, "birefringence_at_589_nm": 0.173, "abbe_number": null, "onset_of_direct_absorption_at_1_per_μm_eV": 2.37, "onset_above_band_gap_eV": 0.27, "onset_of_direct_absorption_at_10_per_μm_eV": 3.53, "direct_absorption_at_589_nm_per_μm": 0, "efficiency_of_an_ideal_solar_cell_0.5_μm_thick_by_direct_absorption_percent": 8.3}, "ground_state": {"method": "r²SCAN+rVV10", "program": "dft", "energy_above_hull_meV_per_atom": 0, "magnetic_order": "antiferromagnetic", "kind_of_order_is_decided_in_this_method": false}, "notes_on_the_results": {"notes": ["Every transition is moved up by 1.28 eV, which makes the least direct gap 2.27 eV, as in HSE06. The band gap in HSE06 is 2.10 eV, and without phonons nothing is absorbed between the two.", "The transition across r²SCAN+rVV10's least direct gap is forbidden or nearly so: its Kane energy 2|p|²/m is under 0.01 eV. No transition at that point up to 3.0 eV higher has a mean Kane energy of 1 eV.", "Some polarisation reaches 1 per μm at 2.30 eV, but from 2.45 to 2.75 eV none does, and only at 3.32 eV do they all. By axis, it is first reached at 2.34 eV across c and 3.32 eV along c. In between, the strongest absorption falls back to 0.54 per μm, at 2.58 eV.", "Up to 9 eV, the mean ε₂, smoothed by 0.1 eV, has peaks of 11 at 4.2 eV and 11 at 6.5 eV.", "The mean index rises by 0.1335 from 656 to 486 nm, for an Abbe number of 11.9, which doesn't count, since the crystal absorbs at or near those wavelengths.", "Sunlight (AM1.5G) offers 12.4 mA/cm² above the band gap of 2.10 eV, of which a film 500 nm thick on a mirror, with no reflection at its front, absorbs 5.1 by direct transitions. With only the radiative loss of a perfect absorber with that gap, a film's efficiency would be 8.3%. That is as uncertain as the absorption near the edge.", "The shift exceeds the gap that it corrects, so the strength of the absorption near the edge is uncertain. Where that absorption is strong, the index is uncertain too, even at long wavelengths. In a magnet one shift for all transitions is crude, and those within an ion's own shell, which colour many such crystals, are missing. If p, d or f levels of Te form a band edge, spin–orbit coupling mixes them, which can brighten a weak or forbidden transition, though not one that parity forbids, and can shrink the spread between polarisations. r²SCAN+rVV10 misplaces the f levels of Ce, so the transitions from or to them are unreliable.", "The order of its spins splits polarisations that the given structure makes alike, so the spread of the onsets is unsure, and the birefringence may owe something to that order.", "A weaker band lies below the main absorption, and the onset at 1 per μm may be either's.", "The remaining notes are on the crystal's structure and ground state.", "The magnetic order is undecided, since the states that were compared may fill their orbitals differently.", "Beside the open 4f shell of trivalent Ce, the gap in r²SCAN+rVV10 usually opens at the 4f levels, and one of this size was typically a third of HSE06's in our tests."]}, "run_times": {"this_property": ["HSE06 single point with band energies (8 atoms, 36 k-points, bands at 4 k-points, spin-polarised): 2.6 min on 16 vCPUs (AMD EPYC).", "r²SCAN+rVV10 single point with independent-particle optics, 2 runs (8 atoms, 128 k-points, spin-polarised): 32 s (1 k-point for the optics, 38 empty bands) and 12 min (71 empty bands, k·p interpolation between the k-points) on 16 vCPUs.", "Together these used 4.0 vCPU-hours."]}}